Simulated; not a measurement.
{"formula": "LaZn", "space_group": "Cmcm", "property": "Bader charges", "method": {"name": "r²SCAN, with Bader's analysis of the density", "program": "our DFT code", "known_error": "In our tests on over 100 crystals, our DFT code's and VASP's mean charges of an element differed by 0.01 e in the median, and by about 0.3 e at most, in perchlorates, where our DFT code's match a calculation with all the electrons."}, "notes": ["A Bader charge is not an oxidation state: in a salt it's usually smaller, and in an alloy it also counts how the atoms share the space.", "Our own script averages the atoms' charges, and gives any maximum of the density on a bond between two like atoms of a non-metal or metalloid to those atoms."], "caution": "Some of these results are doubtful; see the notes after them.", "values": {"mean_charges_e": null}, "structure": {"cell": {"a": 3.829, "b": 12.353, "c": 4.553}, "sites": [["La", "4c", 0, 0.1508, 0.25], ["Zn", "4c", 0, 0.4405, 0.25]], "relaxed_in": "r²SCAN", "starting_structure": "a calculated one from the Alexandria database"}, "ground_state": {"method": "r²SCAN", "program": "our DFT code", "energy_above_hull_meV_per_atom": 41, "magnetic_order": "ferromagnetic", "kind_of_order_is_decided_in_this_method": false}, "notes_on_the_results": {"notes": ["A run for this analysis departs from the ground state's: a moment differs by 0.52 μB. So one of the two isn't converged, or they are in different states. For that reason its figures, which follow, don't count as the crystal's values.", "Bader charges, in e, as each element's mean: La +1.00 and Zn −1.00.", "The atoms' regions have mean volumes, in Å³, of: La 28.2 and Zn 25.6.", "The remaining notes are on the crystal's structure and ground state.", "The crystal lies 41 meV per atom above another structure of this formula, a measured one (COD 9008827) in space group Pm-3m.", "The magnetic order is undecided, since the lowest states are too close to rank with confidence. DFT often gives a metal weak moments that the real one lacks, so this one's may not be real."]}, "run_times": {"this_property": ["Our DFT code, r²SCAN single point with Bader charges, 2 runs (4 atoms, 1,944 k-points, spin-polarised): 31 s to 3.9 min each on 16 vCPUs."]}}